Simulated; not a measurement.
{"what": "The passage of one Sr atom through monolayer 1T-SnS₂ with no defect.", "series": ["Metals through monolayer 1T-SnS₂ with no defect (the metal changes)", "Sr through openings in monolayer 1T-SnS₂ (the opening changes)", "Sr through sheets with no defect (the sheet changes)"], "method": "Plane-wave PAW DFT in our DFT code, with a smooth cutoff about 330 eV, Gaussian smearing of 0.01 eV, a dipole correction and a search for lower electronic states at each minimum and top. Structures, and every value that names no other method, are from r²SCAN+rVV10 on Γ alone, at its own lattice constant. The values of HSE06+rVV10, rev-vdW-DF2, RPBE are single points at those structures, and not their own minima or saddles. HSE06's rVV10 has our DFT code's own fitted damping. RPBE has no dispersion. Each value under energies includes the change that r²SCAN+rVV10 gave on a Γ-centred 3×3 k-mesh. The periodic cell is neutral, with one guest, and the sheet free-standing, with no substrate, metal film or field. Energies are static, with no zero-point or thermal terms, and with collinear spin and no spin–orbit coupling.", "search": "The learned potential PET-MAD-S 1.6 proposed the structures: it dropped the atom on up to ten spots of each face (or of one, where they're alike) and put it at 16 random places in the sheet, all within 2.4 Å of the cell's middle, and relaxed 12 ways through, of which 3 had their minima relaxed in DFT. The minima and tops given here were then relaxed in r²SCAN+rVV10, with every atom free and the cell fixed, the tops by a climbing elastic band. The atom was also dropped on any of the usual sites that those lacked in r²SCAN+rVV10 itself. The path is the lowest over all those hops, which may be joined through copies by symmetry. Hops that looked far lower than the highest weren't climbed. No path was tried on which the atom stays behind in place of one of the sheet's, so a lower route may exist. The landings and the path were chosen on the coarser k-mesh. In choosing the deepest minimum, one more within 0.15 eV of the lowest was also compared on the finer one.", "lab_check": "The barriers are unchecked, as we found no measured one for a metal's passage through a known opening. Against related measurements, mostly on supported sheets or bulk crystals, r²SCAN+rVV10 missed two of our marks. Taking a top under the free atom's energy plus 0.3 eV as passable, it gave 4 of 5 reported outcomes (3 of them inferred with DFT's help), but not the only one that was blocked, Au at bilayer silica. For K on graphene it gave a binding 46% (0.46 eV) stronger, and a height just over 7% lower, than those on graphite, against marks of 25% and 7%. It met our marks on 6 bond lengths in graphene's holes (1.2% off on average; 4 are EXAFS fits of N-doped carbon powders) and on adatoms' sites and magnetism (5 of 6 right, but not Co's site).", "known_errors": "The search can miss a lower path or minimum. A second one, with other random starts and twice the effort, moved 5 of 58 random cases' barriers by over 0.1 eV: one down by 0.4 eV (53%), and four up by 8 to 14%. Another learned potential led DFT to a barrier over 0.1 eV lower in 2 of 27 (by 4 to 5%), and to such a deeper minimum in 1 of 28 (by 7% of its binding). Cells about twice as large moved 10 barriers by 0.05 eV on average (1.5% of their mean, but 45% of the smallest), and their binding energies by up to 7%, though the cases that depend most on the k-mesh weren't among them. In 4 cases VASP, on the same structures, differed by up to 0.02 eV in the barrier (at most 8%) and up to 0.13 eV in the binding energy (29% of that one).", "definitions": "A minimum counts if the guest has pulled none of the sheet's atoms from its place, or else only where no other was found. A landing is the lowest such one that an atom dropped from that side relaxed into, which can lie within the sheet, or at which the proposed paths stopped at over 2.0 Å from the middle on that side, if the way from there has the same top. A barrier is the path's top over that landing, so it leaves out the energy to get away again afterwards. The binding energy is the free atom's and the empty sheet's, less that of the deepest minimum that counts, which needn't lie on the path. A height is over the sheet's middle plane, as that lies about the atom. The solid metal is fcc Sr. An atom is out of its place if it has lost over half of its bonds or, except at a landing, if the guest has taken its site. Such exchanges weren't searched for, and can lie much deeper.", "doubts": ["Some of these results are doubtful; see the notes after them."], "empty_sheet": {"cell": "Sn16S32", "unstrained_lattice_constant_A": 3.655, "faces_are_alike": true, "widest_straight_channel_radius_to_the_nuclei_A": 1.21, "cell_moment_muB": {"r²SCAN+rVV10": 0.0, "HSE06+rVV10": 0.0, "rev-vdW-DF2": 0.0, "RPBE": 0.0}, "highest_filled_and_lowest_empty_level_from_the_upper_vacuum_eV": {"r²SCAN+rVV10": [-7.16, -5.14], "HSE06+rVV10": [-7.49, -4.97]}}, "free_atom_moment_muB": {"r²SCAN+rVV10": 0.0, "HSE06+rVV10": 0.0, "rev-vdW-DF2": 0.0, "RPBE": 0.0}, "outcome": "A trap lies on the path, out of which the atom has to climb about 2.6 eV in r²SCAN+rVV10, more than the barrier from above. In its deepest minimum the guest has opened a bond of the sheet, and pushed one Sn 2.6 Å from its site. That minimum still counts, as each atom keeps at least half of its bonds.", "energies": {"barrier_from_above_eV": {"r²SCAN+rVV10": 2.39, "HSE06+rVV10": 2.38, "rev-vdW-DF2": 2.04, "RPBE": 1.65}, "binding_energy_eV": {"r²SCAN+rVV10": 4.01, "HSE06+rVV10": 3.75, "rev-vdW-DF2": 3.67, "RPBE": 3.32}, "top_over_the_free_atom_eV": {"r²SCAN+rVV10": -1.6, "HSE06+rVV10": -1.38, "rev-vdW-DF2": -1.69, "RPBE": -1.46}, "top_over_the_deepest_minimum_eV": {"r²SCAN+rVV10": 2.41, "HSE06+rVV10": 2.36, "rev-vdW-DF2": 1.98, "RPBE": 1.86}, "deepest_minimum_over_the_solid_metal_eV": {"r²SCAN+rVV10": -2.04}, "top_over_the_solid_metal_eV": {"r²SCAN+rVV10": 0.37}}, "agreement": {"barrier_from_above": "The 4 functionals span 0.74 eV (31% of r²SCAN+rVV10's value), and agree on the sign.", "binding_energy": "The 4 functionals span 0.69 eV (17% of r²SCAN+rVV10's value), and agree on the sign.", "top_over_the_free_atom": "The 4 functionals span 0.31 eV (19% of r²SCAN+rVV10's value), and agree on the sign."}, "landing_from_above": {"height_A": 3.1, "nearest_neighbours_A": {"S": [2.8, 2.8, 2.8], "Sn": [3.22]}, "guest_hirshfeld_moment_muB": 0.0, "guest_bader_charge_e": 1.55, "sheet_bonds_opened": ["S–Sn from 2.57 to 3.10 Å", "S–Sn from 2.57 to 3.10 Å", "S–Sn from 2.57 to 3.10 Å"], "largest_move_of_a_sheet_atom_A": 0.39, "cell_moment_muB": {"r²SCAN+rVV10": 0.0, "HSE06+rVV10": 0.0, "rev-vdW-DF2": 0.0, "RPBE": 0.0}, "highest_filled_and_lowest_empty_level_from_the_upper_vacuum_eV": {"r²SCAN+rVV10": [-4.77, -3.94], "HSE06+rVV10": [-4.94, -3.79]}}, "deepest_minimum": {"height_A": 2.87, "nearest_neighbours_A": {"S": [2.75, 2.75, 2.75]}, "guest_hirshfeld_moment_muB": 0.0, "guest_bader_charge_e": 1.57, "sheet_bonds_opened": ["S–Sn from 2.57 to 4.89 Å", "S–Sn from 2.57 to 4.89 Å", "S–Sn from 2.57 to 4.89 Å"], "largest_move_of_a_sheet_atom_A": 2.63, "cell_moment_muB": {"r²SCAN+rVV10": 0.0, "HSE06+rVV10": 0.0, "rev-vdW-DF2": 0.0, "RPBE": 0.0}, "highest_filled_and_lowest_empty_level_from_the_upper_vacuum_eV": {"r²SCAN+rVV10": [-5.84, -4.08], "HSE06+rVV10": [-6.13, -3.92]}}, "top_of_the_path": {"height_A": -1.77, "nearest_neighbours_A": {"S": [2.74, 2.76, 2.94, 3.01]}, "guest_hirshfeld_moment_muB": 0.0, "guest_bader_charge_e": 1.55, "sheet_bonds_opened": ["S–Sn from 2.57 to 4.74 Å", "S–Sn from 2.57 to 4.57 Å", "S–Sn from 2.57 to 4.65 Å", "S–Sn from 2.57 to 5.38 Å", "S–Sn from 2.57 to 4.15 Å", "S–Sn from 2.57 to 3.87 Å"], "largest_move_of_a_sheet_atom_A": 3.18, "cell_moment_muB": {"r²SCAN+rVV10": 0.0, "HSE06+rVV10": 0.0, "rev-vdW-DF2": 0.0, "RPBE": 0.0}, "highest_filled_and_lowest_empty_level_from_the_upper_vacuum_eV": {"r²SCAN+rVV10": [-6.43, -5.09], "HSE06+rVV10": [-6.88, -4.91]}, "energy_of_bending_the_sheet_alone_eV": 6.13}, "lower_minimum_with_an_atom_of_the_sheet_out_of_its_place": {"under_the_deepest_that_counts_eV": 0.33, "height_A": 0.7, "from_the_axis_A": 1.83, "nearest_neighbours_A": {"S": [2.77, 2.77, 2.77, 3.06, 3.06, 3.06]}, "sheet_bonds_opened": ["S–Sn from 2.57 to 5.24 Å", "S–Sn from 2.57 to 5.24 Å", "S–Sn from 2.57 to 5.24 Å"]}, "path": {"about": "From above to below, in r²SCAN+rVV10, without the finer mesh. Energies count from the landing from above, and the images' include the smearing's entropy.", "steps": [{"minimum_eV": 0.0, "height_A": 3.1, "nearest_neighbours_A": {"S": [2.8, 2.8, 2.8], "Sn": [3.22]}}, {"hop": "climbed", "top_eV": 1.08, "images_height_A": [3.1, 3.3, 3.65, 3.09, 3.02, 2.9, 2.5, 1.59, 0.7], "images_eV": [0.0, 0.16, 0.63, 1.08, 0.66, 0.16, 0.22, 0.18, -0.33], "images_cell_moment_muB": [0, 0, 0, 0, 0, 0, 0, 0, 0], "its_dips_relaxed": [{"minimum_eV": 0.12, "height_A": 2.87, "nearest_neighbours_A": {"S": [2.75, 2.75, 2.75]}}]}, {"minimum_eV": -0.33, "height_A": 0.7, "nearest_neighbours_A": {"S": [2.77, 2.77, 2.77, 3.06, 3.06, 3.06]}}, {"hop": "climbed", "top_eV": 2.3, "images_height_A": [0.7, 0.31, 0.08, -1.02, -1.77, -3.6, -3.47, -3.25, -3.31], "images_eV": [-0.33, 0.52, 1.39, 2.03, 2.3, 1.87, 1.94, 1.92, 0.31], "images_cell_moment_muB": [0, 0, 0, 0, 0, 0, 0, 0, 0], "its_dips_relaxed": [{"minimum_eV": 1.5, "height_A": -3.41, "nearest_neighbours_A": {"S": [2.77, 2.77, 2.79]}}]}, {"minimum_eV": 0.31, "height_A": -3.31, "nearest_neighbours_A": {"S": [2.79, 2.79, 2.79]}}, {"hop": "climbed", "top_eV": 0.45, "images_height_A": [-3.31, -3.21, -3.04, -3.04, -3.1], "images_eV": [0.31, 0.34, 0.45, 0.17, 0.0], "images_cell_moment_muB": [0, 0, 0, 0, 0]}, {"minimum_eV": 0.0, "height_A": -3.1, "nearest_neighbours_A": {"S": [2.8, 2.8, 2.8], "Sn": [3.22]}}], "higher_paths_tops_eV": [3.36]}, "structures": {"about": "Cartesian positions in Å, from r²SCAN+rVV10, of the guest and of 24 of the sheet's atoms about its way.", "cell": [[14.62, 0.0, 0.0], [-7.31, 12.662, 0.0], [0.0, 0.0, 17.0]], "empty": ["Sn -0.91 1.58 0.00", "S 0.91 0.53 1.46", "S -0.91 -0.53 -1.46", "S -0.91 3.69 1.46", "S -2.74 2.64 -1.46", "Sn 2.74 -4.75 0.00", "Sn 0.91 -1.58 0.00", "S 2.74 -2.64 1.46", "S 0.91 -3.69 -1.46", "Sn 2.74 1.58 0.00", "S 4.57 0.53 1.46", "S 2.74 -0.53 -1.46", "Sn 0.91 4.75 0.00", "S 2.74 3.69 1.46", "S 0.91 2.64 -1.46", "Sn 4.57 -1.58 0.00", "S 4.57 -3.69 -1.46", "Sn 6.40 1.58 0.00", "S 6.40 -0.53 -1.46", "Sn 4.57 4.75 0.00", "S 4.57 2.64 -1.46", "S -2.74 0.53 1.46", "Sn -2.74 -1.58 0.00", "S -0.91 -2.64 1.46"], "landing_from_above": ["Sr 0.91 -1.58 2.96", "Sn -0.94 1.61 0.01", "S 0.91 0.88 1.62", "S -1.03 -0.46 -1.50", "S -0.93 3.72 1.45", "S -2.75 2.62 -1.47", "Sn 2.76 -4.78 0.01", "Sn 0.91 -1.58 -0.27", "S 3.05 -2.82 1.62", "S 0.91 -3.83 -1.50", "Sn 2.76 1.61 0.01", "S 4.57 0.53 1.48", "S 2.86 -0.46 -1.50", "Sn 0.91 4.76 -0.02", "S 2.76 3.72 1.45", "S 0.91 2.62 -1.45", "Sn 4.61 -1.58 0.01", "S 4.56 -3.69 -1.45", "Sn 6.41 1.59 0.00", "S 6.39 -0.51 -1.47", "Sn 4.57 4.75 -0.02", "S 4.58 2.62 -1.47", "S -2.74 0.53 1.48", "Sn -2.78 -1.58 0.01", "S -1.22 -2.82 1.62"], "deepest_minimum": ["Sr 0.91 -1.58 2.94", "Sn -0.90 1.59 0.07", "S 0.91 0.83 1.62", "S -1.08 -0.43 -1.47", "S -0.93 3.72 1.50", "S -2.75 2.64 -1.39", "Sn 2.75 -4.74 0.07", "Sn 0.91 -1.58 -2.63", "S 3.00 -2.79 1.62", "S 0.91 -3.89 -1.47", "Sn 2.73 1.59 0.07", "S 4.55 0.52 1.53", "S 2.91 -0.43 -1.47", "Sn 0.91 4.76 0.03", "S 2.75 3.72 1.50", "S 0.91 2.63 -1.42", "Sn 4.57 -1.60 0.07", "S 4.56 -3.69 -1.42", "Sn 6.40 1.59 0.07", "S 6.40 -0.52 -1.39", "Sn 4.57 4.75 0.04", "S 4.58 2.64 -1.39", "S -2.72 0.52 1.53", "Sn -2.74 -1.60 0.07", "S -1.17 -2.79 1.62"], "top_of_the_path": ["Sr 2.13 0.99 -2.03", "Sn -0.90 1.68 -0.16", "S 1.20 0.45 0.78", "S -0.94 -0.35 -1.80", "S -0.90 3.64 1.54", "S -2.89 2.71 -1.39", "Sn 2.76 -4.73 -0.05", "Sn 0.59 -2.18 -3.11", "S 2.78 -2.45 0.89", "S 0.88 -4.26 -1.77", "Sn 3.04 1.81 1.34", "S 4.83 0.57 2.23", "S 3.03 -1.47 -2.92", "Sn 0.85 4.85 0.16", "S 2.64 4.07 2.03", "S 0.49 3.14 -1.65", "Sn 4.43 -1.87 -0.75", "S 4.74 -4.06 -1.70", "Sn 6.41 1.56 0.54", "S 6.26 -0.31 -1.31", "Sn 4.58 4.90 0.42", "S 4.29 2.52 -0.74", "S -2.57 0.54 1.40", "Sn -2.61 -1.57 -0.07", "S -0.85 -2.55 1.30"]}, "notes_on_the_results": {"doubts": ["The finer k-mesh moved r²SCAN+rVV10's binding energy from 4.26 to 4.01 eV, so it probably depends on the cell's size too.", "In the deepest minimum the Sn under the guest has moved 2.6 Å, out of the lower face, and keeps just half of its bonds. The landing is bound only 0.5% less in r²SCAN+rVV10."]}, "run_times": ["relaxation with r²SCAN+rVV10 in our DFT code (3 atoms): 7 s on 8 vCPUs (AMD EPYC).", "starting structures, relaxed by the learned potential PET-MAD-S 1.6 (48 atoms): 23 s on 4 vCPUs (AMD EPYC).", "r²SCAN+rVV10 relaxations in our DFT code, with searches for lower electronic states, 12 runs (48 to 49 atoms): 19 to 370 s each on 16 vCPUs (AMD EPYC, Intel Xeon).", "a search for resting places and paths, by the learned potential PET-MAD-S 1.6 (49 atoms): 882 s on 8 vCPUs (AMD EPYC).", "r²SCAN+rVV10 climbing elastic band in our DFT code, with a search for lower electronic states at its top, 6 runs (49 atoms): 133 to 370 s each on 16 vCPUs (AMD EPYC, Intel Xeon).", "single points in our DFT code, with searches for lower electronic states, by r²SCAN+rVV10, rev-vdW-DF2, RPBE, 5 runs (1 to 49 atoms): 48 to 215 s each on 16 vCPUs (AMD EPYC, Intel Xeon).", "HSE06+rVV10 single point in our DFT code, started from r²SCAN+rVV10's, with searches for lower electronic states, 3 runs (49 atoms): 18 to 36 s each on one H100.", "single points in our DFT code, with searches for lower electronic states, by r²SCAN+rVV10 (48 atoms): 187 s on 16 vCPUs (AMD EPYC).", "HSE06+rVV10 single point in our DFT code, started from r²SCAN+rVV10's, with searches for lower electronic states, 2 runs (1 to 48 atoms): 14 to 22 s each on one H200.", "r²SCAN+rVV10 relaxation of the solid metal in our DFT code (1 atoms): 120 s on 8 vCPUs (AMD EPYC)."]}